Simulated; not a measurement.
{"formula": "Cs2Ti2O5", "space_group": "C2/m", "property": "orbital make-up of the electronic states", "method": {"name": "r²SCAN, with Löwdin's projections of the states", "program": "our DFT code", "known_error": "In our tests on 61 crystals, our DFT code and VASP agreed within 0.05 eV on a centre and 1 point on a share nine times in ten, but another choice of orbitals often changes a share by 10 to 60% of itself, and typically moves a centre by 0.1 eV, or by 0.3 for an early metal's d and 0.7 for a metal's p."}, "notes": ["Our DFT code projects the states on free atoms' orbitals, made orthogonal by Löwdin's method, and our own script averages over energy, so counts and shares are approximate.", "A shell's centre is the mean energy of the middle 80% of its filled states, over all its element's atoms, and its marks are the means around their 10% and 90% points. Its count includes its share of the bonds, so a formally empty shell has one too.", "What a shell has below the lowest energy that is counted, as in the 2s bands of N, O and F, is left out, so its count can be short.", "Energies are from the valence-band top, and states are counted down to −12 eV, or −17 for Cs 5p. A shell may have gaps between its marks, so its centre is a mean and needn't be a level. Weight in a distant band can pull a mark far out, and the centre too.", "The shares of the highest filled and the lowest empty state are means over any states that are degenerate with them. Those within 0.3 eV can differ, since a flatter band nearby can outweigh that state.", "The rest of the states lies in shells that aren't named, such as most elements' outer s, or in no orbital, as between the atoms. Most metals' empty p shells aren't projected on, so their neighbours' counts and shares take in part of that weight.", "The empty d shell of Cs isn't projected on, so the other atoms' shares take in part of that weight.", "These states are calculated without spin–orbit coupling, which would split Cs 5p.", "The remaining notes are on the crystal's structure and ground state.", "In a wide-gap oxide of Ti, V, Nb, Ta, Mo or W, the gap in r²SCAN is typically 0 to 15% below the measured edge of absorption, by our tests."], "values": {"filled_shells": {"Cs 5p": {"electrons_per_atom": 5.9, "centre_eV": -6.62, "lower_mark_eV": -7.3, "upper_mark_eV": -5.7}, "Ti 3d": {"electrons_per_atom": 2.1, "centre_eV": -2.17, "lower_mark_eV": -3.5, "upper_mark_eV": -0.9}, "O 2p": {"electrons_per_atom": 5.0, "centre_eV": -1.48, "lower_mark_eV": -3.3, "upper_mark_eV": -0.3}}, "shares_within_0.3_eV_of_the_valence_band_top_percent": {"O 2p": 95, "Ti 3d": 2, "the rest": 3}, "shares_within_0.3_eV_of_the_conduction_band_bottom_percent": {"Ti 3d": 93, "O 2p": 5, "the rest": 2}, "shares_of_the_highest_filled_state_percent": {"O 2p": 97, "Ti 3d": 1, "the rest": 2}, "shares_of_the_lowest_empty_state_percent": {"Ti 3d": 92, "O 2p": 7, "the rest": 1}}, "structure": {"cell": {"a": 11.406, "b": 3.847, "c": 7.511, "beta": 101.28}, "sites": [["Cs", "4i", 0.3958, 0, 0.6508], ["Ti", "4i", 0.1466, 0, 0.9183], ["O", "2a", 0, 0, 0], ["O", "4i", 0.1189, 0, 0.6854], ["O", "4i", 0.3216, 0, 0.019]], "relaxed_in": "r²SCAN", "starting_structure": "a calculated one, made by putting other elements into a structure from the Materials Project or the Crystallography Open Database and relaxing it with the learned potential PET-OMat"}, "ground_state": {"method": "r²SCAN", "program": "our DFT code", "energy_above_hull_meV_per_atom": 0, "magnetic_order": "none"}, "notes_on_the_results": {"notes": ["The highest energy at which Cs 5p holds most of the states is −5.87 eV, and the next band begins 1.90 eV above that."]}, "run_times": {"this_property": ["Our DFT code, r²SCAN single point with density of states (9 atoms, 196 k-points, 1,800-point k-mesh for the density of states): 47 s on 16 vCPUs (Intel Xeon)."]}}